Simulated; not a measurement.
{"formula": "Cu2ZnSiTe2S2", "space_group": "C2", "property": "surface energy and band edges", "of": {"face": "(0 0 1)", "termination": "half a plane of Zn, with Te at 0.65 Å beneath it as cut"}, "method": {"name": "r²SCAN on a slab, with HSE06 for the band edges that are marked so", "program": "dft", "known_error": "In our tests on ten faces, ionisation energies were on average 0.4 eV off in HSE06 and 0.8 in r²SCAN, and up to 1.1 and 1.7 too low (MgO), and seven faces' affinities 0.3 and 0.4 eV off on average, and up to 0.9 and 1.2; the surface energy is untested."}, "notes": ["The cut leaves half of one plane on each side, and a face that ends in a whole plane can have very different values.", "The cut breaks 5.8 Cu–Te (2.58 Å), 2.9 Zn–S (2.39 Å) and 2.9 Zn–Te (2.65 Å) bonds per nm², for the two new faces together.", "The slab is bare and stoichiometric. A learned potential (PET-OMat) chose its cut and starting positions, from which r²SCAN relaxed it, with its middle held. A reconstruction may have been missed.", "The values leave out spin–orbit coupling.", "The remaining notes are on the crystal's structure and ground state.", "r²SCAN puts Cu's and Ag's filled d levels too high, so such a compound's gap is typically 0.6 to 1.1 eV too narrow, and can close."], "caution": "Some of these results are doubtful; see the notes after them.", "structure": {"cell": {"a": 12.405, "b": 5.602, "c": 5.575, "beta": 115.35}, "sites": [["Cu", "4c", 0.2496, 0, 0.3062], ["Zn", "2a", 0, 0.4745, 0], ["Si", "2b", 0, 0.0402, 0.5], ["Te", "4c", 0.1335, 0.7689, 0.871], ["S", "4c", 0.1192, 0.245, 0.383]], "relaxed_in": "r²SCAN", "starting_structure": "a calculated one from the Open Quantum Materials Database", "slab": {"atoms": 64, "thickness_A": 20.2, "surface_cell": {"a": 5.6, "b": 12.4, "gamma": 90.0}}}, "values": {"surface_energy_J_per_m2": 0.48, "ionisation_energy_eV": 5.05, "electron_affinity_eV": 3.95, "ionisation_energy_hse06_eV": 5.57, "electron_affinity_hse06_eV": 3.79, "gap_at_face_eV": 1.11, "tensile_surface_stress_averaged_over_directions_N_per_m": 0.4, "outer_atoms_move_out_from_slab_middle_A": {"Zn": -1.56}}, "ground_state": {"method": "r²SCAN", "program": "dft", "energy_above_hull_meV_per_atom": 54, "magnetic_order": "none"}, "notes_on_the_results": {"notes": ["Relaxing forms new Cu–Zn bonds of 2.52 Å.", "It moves Zn atoms by up to 1.7 Å, so the values are of a face that has rearranged, and may no longer end as it was cut.", "Another cut of this face gives 0.44 J/m², as the mean of its two sides."]}, "run_times": {"this_property": ["The learned potential PET-OMat, first guess at the structure, which DFT may not use (8 atoms): 10 s on 4 vCPUs (AMD EPYC).", "The learned potential PET-OMat, screening and relaxations of candidate slabs, 3 runs (at most 128 atoms): from 90 s (1 face) to 4.3 min (15 faces) on 16 vCPUs (AMD EPYC), summing to 7.8 min.", "r²SCAN relaxation in a fixed cell, 2 runs (cell with vacuum, 6 steps): 46 s (24 atoms, 9 k-points) and 2.2 min (48 atoms, 6 k-points) on 4 vCPUs (AMD EPYC 9R45).", "r²SCAN single point, 4 runs: from 12 s (8 atoms, 80 k-points) to 6.0 min (48 atoms, 6 k-points, cell with vacuum) on 4 vCPUs, summing to 7.2 min.", "r²SCAN relaxation in a fixed cell, 6 runs (cell with vacuum): from 24 s (32 atoms, 9 k-points, 5 steps) to 1.7 min (64 atoms, 6 k-points, 8 steps) on 16 vCPUs (AMD EPYC), summing to 6.2 min.", "r²SCAN single point, 12 runs: from 17 s (48 atoms, 4 k-points, cell with vacuum) to 4.9 min (64 atoms, 48 k-points, cell with vacuum) on 16 vCPUs (AMD EPYC), summing to 12 min.", "r²SCAN single point, 4 runs: from 18 s (16 atoms, 30 k-points) to 35 s (48 atoms, 3 k-points, cell with vacuum) on 4 vCPUs (AMD EPYC), summing to 97 s.", "r²SCAN single point with band energies, 4 runs (cell with vacuum): from 46 s (32 atoms, 16 k-points, bands at 28 k-points) to 2.1 min (64 atoms, 8 k-points, bands at 18 k-points) on 16 vCPUs, summing to 6.0 min.", "r²SCAN single point with band energies, 2 runs (8 atoms, bands at 1 k-point): 10 s (50 k-points) and 13 s (100 k-points) on 4 vCPUs (AMD EPYC).", "HSE06 single point with band energies (8 atoms, 100 k-points, bands at 3 k-points): 24 s on 16 vCPUs (AMD EPYC).", "HSE06 single point, 4 runs (cell with vacuum): from 45 s (24 atoms, 9 k-points) to 1.9 min (48 atoms, 4 k-points) on 16 vCPUs (AMD EPYC), summing to 5.6 min.", "Together these used 11 vCPU-hours.", "These runs were for 4 cuts of its faces together."]}}